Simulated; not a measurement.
{"formula": "Mg2HgS3", "space_group": "Fdd2", "property": "point defect", "of": {"defect": "interstitial H"}, "method": {"name": "r²SCAN supercell at one k-point, searched from several starting structures in PBEsol, corrected for its size, and set against HSE06's band edges", "program": "VASP 6.6.1, with our DFT code for the band edges and the permittivity, and pydefect 0.10.1 for the correction"}, "notes": ["Charges from +1 to −1 were calculated, in a supercell of 72 atoms whose images lie 11.5 Å apart. There, at one mean-value k-point, away from Γ, VASP relaxed eleven defect structures with PBEsol, and then, with r²SCAN, the best at each charge that the defect held. A relaxation stops, often at its first step in the second functional, once it is predicted to gain under 4 meV more in the first or 8 meV in the second, and that gain is counted. One that runs out of steps may have up to 50 meV left. The size correction (after Kumagai and Oba) uses a static permittivity of 9.1 to 9.9 by axis.", "Only its likeliest places were calculated, so a lower one may have been missed. Only the nearest neighbours are listed, so longer bonds may be left out. HSE06 often makes so wide a gap too narrow, by a few tenths of an eV or, in the widest, by over 2 eV, so levels may lie further from one edge or both than is given, and one just inside the true gap may be missed. The edges' error also passes into the formation energies of charged states, and of those with a shallow or localised carrier.", "The remaining notes are on the crystal's structure and ground state.", "The gap in r²SCAN is typically 20 to 30% too narrow, by our tests."], "caution": "Some of these results are doubtful; see the notes after them.", "structure": {"cell": {"a": 8.116, "b": 24.353, "c": 11.504}, "sites": [["Mg", "8a", 0, 0, 0], ["Mg", "8a", 0, 0, 0.4986], ["Mg", "16b", 0.0015, 0.1657, 0.4978], ["Hg", "16b", 0.0004, 0.3312, 0.4989], ["S", "16b", 0, 0.2455, 0.3684], ["S", "16b", 0.0102, 0.0811, 0.875], ["S", "16b", 0.0092, 0.4173, 0.8775]], "relaxed_in": "r²SCAN", "starting_structure": "a calculated one from the Alexandria database"}, "values": {"host_band_gap_eV": 2.75, "stable_charges": null, "transition_levels": [{"charges": "+1/0", "above_valence_band_eV": null, "below_conduction_band_eV": null}, {"charges": "0/-1", "above_valence_band_eV": null, "below_conduction_band_eV": null}], "formation_energy_with_fermi_level_at_valence_band_top_eV": {"+1": -0.38, "0": null, "-1": 4.27}, "formation_energy_with_fermi_level_in_mid_gap_eV": null, "growth_for_these_energies": {"favours_the_defect": "most", "chemical_potentials_from_elements_at_0_K_eV": {"H": -0.71}, "in_equilibrium_with": ["H₂ gas at 1000 K and 1 bar"]}, "unpaired_electrons": {"+1": 0, "0": 1, "-1": 0}}, "ground_state": {"method": "r²SCAN", "program": "our DFT code", "energy_above_hull_meV_per_atom": 34, "magnetic_order": "none"}, "notes_on_the_results": {"notes": ["Aligned by the mean electrostatic potential, HSE06's valence-band top lies 0.40 eV below r²SCAN's, and its conduction-band bottom 0.15 eV above r²SCAN's, whose gap is 2.20 eV with the supercell's settings. These values leave out spin–orbit coupling, which hardly changes the ground state's gap. Unless it is said below, a deep level stays put while those edges move, so its depth changes by that edge's shift.", "At a charge of +1, it has 1 S at 1.33 Å. At a charge of −1, it has 3 Mg at 1.99 to 2.02 Å. At a charge of 0 the defect has the localised electron. 40% of its orbital is on one Hg, with 53% in all on four S nearby. The Hg's 4 bonds to S, of 2.49 to 2.91 Å, lengthen by between 0.13 and 0.52 Å. Farther out, one H at 2.79 Å moves most, by 1.59 Å.", "The following capture's numbers are only for information, and aren't settled, since the energy of one of its two charges isn't. At a charge of 0 the defect can capture a hole from the valence-band top, which frees 2.29 eV. The atoms then rearrange, by 7.2 amu^½ Å in mass-weighted distance, and give 0.85 eV to phonons, so the emission peaks at 1.45 eV. Of that relaxation, 0.17 eV is the correction for the cell's size, mostly for the ions' polarisation beyond it. The motion and its forces are only those within the cell. An atom moves by 1.5 Å or more, so that distance is too long if a like site lies nearer. By the forces that set off that motion, the phonons' mean energy is 58 meV, and so the Huang–Rhys factor is 15. That makes the band 0.52 eV wide at half its height in the cold, and 0.58 eV at 300 K. The two states' parabolas cross 0.62 eV up, which is the classical barrier to capture without light. Any error in HSE06's gap passes into these energies.", "At a charge of 0 the electron is loosely trapped. In our tests such ones came out up to 1.1 eV deeper than in HSE06, so that charge's energy and levels aren't settled. That charge may be the lowest in mid-gap, so the energy there isn't settled.", "These numbers aren't settled, and are only for information. The charges that came out stable are +1, 0 and −1. With the Fermi level at the valence-band top, the formation energy came out at 1.91 eV at a charge of 0. A localised carrier's energy is from an orbital of the distorted cell without it, and moves with its band edge from r²SCAN to HSE06. Counted from the valence-band top, the runs put the level (+1/0) at 2.29 eV and the level (0/−1) at 2.35 eV. In mid-gap the formation energy came out at 0.99 eV.", "H₂ is taken as no richer than at 1000 K and 1 bar, and all else is at 0 K. Steam and hydrogen's other gaseous compounds are counted only as solids at 0 K, so in a crystal that hydrogen reduces easily the true formation energy is higher. With the Fermi level less than 0.38 eV above the valence-band top its energy is below zero, so it would form until it had pushed the Fermi level back."], "on_the_method": {"known_error": "This sort of defect wasn't checked systematically, but donors' levels deeper than 0.1 eV were 0.4 eV from measured ones on average, and anion vacancies' 0.6 eV; formation energies were 0.5 eV off for Schottky and Frenkel pairs, nearly all in halides, and a like calculation of neutral oxygen vacancies was 0.8 eV off."}}, "run_times": {"this_property": ["Our DFT code, r²SCAN single point (24 atoms, 25 k-points): 18 s on 4 vCPUs (AMD EPYC).", "Our DFT code, HSE06 single point (24 atoms, 25 k-points): 1.7 min on 32 vCPUs (AMD EPYC).", "Our DFT code, r²SCAN single point with band energies (24 atoms, 32 k-points, bands at 4 k-points): 32 s on 4 vCPUs (AMD EPYC).", "Our DFT code, r²SCAN DFPT Γ-point phonons, permittivity and Born charges with their ground state (24 atoms, 32 k-points, further k-points of its own for the field's response): 3.4 min on 16 vCPUs (AMD EPYC).", "pydefect, finite-size charge corrections, 18 runs: 2 to 6 s each on 4 vCPUs (AMD EPYC), summing to 55 s.", "Its runs, timed or not, include those on the perfect crystal, and any on an element, but not those behind its hull of competing phases."]}}